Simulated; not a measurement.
{"material": "amorphous Si₇₆Al₂₄ oxynitride with 16% N", "nominal_atomic_percent": {"Al": 8.76, "N": 10.16, "O": 53.35, "Si": 27.73}, "how_its_cells_were_made": "The learned potential PET-MAD-S 1.6 cooled 6 melts of about 100 atoms (starting temperature 4100 to 4400 K) at 89 to 97 K/ps, with its pressure corrected to DFT's, to 45% of their starting temperature, and then to 300 K in a few ps. VASP, in r²SCAN+rVV10 without spin, then relaxed each glass's atoms and volume at 0 K. Springs kept the hot anions from pairing. So fast a quench leaves more disorder than a real glass has, and the composition may really crystallise or unmix.", "cell": "Number 4 of 6. One cell's values scatter about the glass's.", "atoms_in_the_cell": {"Al": 9, "N": 11, "O": 53, "Si": 28}, "structure": {"method": "A learned potential's quench, last relaxed in r²SCAN+rVV10 by our DFT code.", "cubic_cell_side_angstrom": 11.002, "positions_angstrom": {"Al": [[1.54, 10.15, 10.4], [3.56, 1.93, 3.88], [8.13, 3.17, 10.66], [2.04, 7.61, 9.8], [7.43, 10.55, 8.77], [0.7, 3.52, 8.06], [6.15, 3.72, 3.77], [7.19, 6.04, 6.18], [10.93, 7.24, 3.79]], "N": [[7.97, 7.04, 1.3], [2.57, 9.24, 9.22], [1.79, 1.54, 4.39], [1.37, 7.6, 2.63], [10.64, 0.85, 2.23], [5.16, 0.87, 3.9], [9.66, 9.66, 6.31], [10.15, 2.92, 4.5], [7.76, 7.7, 5.82], [2.21, 10.49, 2.58], [7.04, 10.43, 5.55]], "O": [[6.01, 4.98, 5.42], [9.64, 2.14, 0.01], [1.33, 9.86, 6.85], [4.82, 4.42, 9.31], [3.3, 8.12, 6.9], [1.22, 2.47, 0.53], [6.46, 2.83, 10.78], [4.33, 3.57, 4.39], [3.09, 8.65, 4.32], [2.28, 6.55, 0.17], [10.29, 4.84, 8.08], [5.54, 1.52, 6.55], [7.01, 5.05, 3.02], [0.9, 8.59, 0.08], [8.34, 3.38, 8.99], [2.82, 0.39, 0.17], [3.94, 2.04, 8.5], [9.84, 7.36, 7.49], [1.01, 6.69, 8.77], [5.33, 8.15, 5.29], [10.38, 3.65, 1.93], [5.72, 5.19, 0.68], [8.98, 10.99, 3.98], [3.76, 10.73, 7.21], [3.7, 8.97, 1.6], [3.64, 6.14, 5.16], [7.66, 5.68, 7.8], [10.7, 6.34, 1.05], [5.85, 0.15, 8.79], [8.35, 4.77, 0.56], [6.99, 8.69, 3.32], [3.82, 3.1, 0.12], [7.22, 2.38, 4.72], [10.78, 2.18, 8.59], [3.91, 4.19, 6.94], [7.86, 9.0, 8.26], [5.12, 0.21, 1.38], [8.71, 9.77, 1.57], [5.83, 2.8, 2.32], [8.51, 3.92, 6.33], [8.91, 1.26, 6.26], [1.13, 3.3, 6.43], [2.15, 3.92, 8.89], [1.22, 4.07, 3.86], [9.45, 6.51, 9.86], [8.68, 0.56, 9.26], [7.62, 1.0, 2.09], [3.21, 1.85, 2.19], [10.13, 5.67, 3.74], [0.37, 10.26, 4.41], [0.16, 0.12, 10.17], [0.48, 7.81, 5.34], [9.57, 8.17, 3.31]], "Si": [[10.12, 1.17, 9.6], [6.18, 0.91, 5.21], [9.23, 6.26, 0.42], [9.01, 0.15, 2.39], [1.0, 0.35, 3.42], [4.36, 4.75, 5.54], [8.73, 8.41, 7.03], [10.48, 6.44, 8.6], [0.88, 2.85, 4.94], [7.07, 5.55, 1.51], [8.31, 8.39, 2.39], [3.78, 7.75, 5.42], [0.27, 9.34, 5.75], [5.98, 1.19, 2.36], [10.79, 2.24, 1.25], [8.64, 4.42, 7.87], [6.76, 8.77, 4.94], [8.74, 10.8, 5.54], [2.53, 8.8, 2.82], [4.76, 0.83, 7.83], [10.64, 4.22, 3.44], [2.74, 9.5, 7.58], [3.59, 10.63, 1.54], [3.66, 3.65, 8.45], [5.24, 3.87, 10.8], [8.77, 2.62, 5.4], [1.1, 7.22, 1.04], [2.77, 2.05, 0.69]]}}, "density": {"method": "The volume that VASP's r²SCAN+rVV10 gave after the learned potential's quench.", "known_error": "It was 4% from the measured density (root mean square) in 45 oxide glasses and dense films.", "g_per_cm3": 2.53}, "thermal_conductivity": {"method": "Calculated by the harmonic theory of Allen and Feldman, in r²SCAN+rVV10 without spin, by our plane-wave PAW DFT code. That relaxed the cell's atoms again at its volume, to 0.003 eV/Å, and found its force constants by perturbation theory, at 500 eV and Γ. They were interpolated to 4×4×4 wavevectors, with the long-ranged forces of the Born charges. A mode's diffusivity sums its couplings to the others by the heat flux, and we gave that sum's delta function a Gaussian's standard deviation of 1.5 meV, which is four spacings of the lower half of the modes. The modes have Bose–Einstein statistics, and the structure is frozen at every temperature. Anharmonicity, the long free paths of sound waves, any electrons' heat and a film's interfaces are left out.", "known_error": "It usually reads low, and it failed its check on films. For about 55 bulk oxide glasses at room temperature, it gave a median 0.8 of the measured value, and 0.65 to 1.1 for eight in ten. About a quarter of those were measured as diffusivities, which we multiplied by our own heat capacities. For 19 oxide and nitride films the median was 0.8 too, but that range was 0.5 to 1.6, and it predicted the changes between one laboratory's films no better than assuming none. In–Zn and In–Ga–Zn oxides read 0.45 to 0.75, and no oxide of Hf or Zr could be checked. Other temperatures are nearly unchecked, and the cold values can be much lower still, as Si₃N₄'s was at 100 K.", "at_300_k_w_per_m_k": 1.01, "along_x_y_and_z_at_300_k_w_per_m_k": [1.08, 1.02, 0.945], "by_temperature_w_per_m_k": {"100 K": 0.454, "150 K": 0.665, "200 K": 0.818, "250 K": 0.929, "300 K": 1.01, "400 K": 1.13, "500 K": 1.2, "600 K": 1.24}}, "dielectric_response": {"method": "Perturbation theory in r²SCAN+rVV10 by our DFT code, on a shifted 2×2×2 mesh, with the ions' part from the harmonic modes at Γ. One soft mode can dominate that part in a cell.", "known_error": "These weren't themselves checked against measurements. In 356 oxide cells both constants were a median 2% above those of a method in VASP, whose static constant erred by about 25% against measured oxides. That one was 1.6 to 1.8 times too high for five of nine films with much La or Zr, and only 0.4 to 0.6 of the four highest measured constants, those of Nb₂O₅, SrTa₂O₆, LaLuO₃ and a bismuth borate.", "electronic_dielectric_constant": 2.56, "static_dielectric_constant": 5.64, "mean_born_charges_e": {"Al": 2.71, "N": -2.0, "O": -1.72, "Si": 3.16}}, "run_times": ["r²SCAN+rVV10 relaxation, perturbation theory with a field and Allen–Feldman sums in our DFT code (101 atoms): 484 s on 16 vCPUs (AMD EPYC)."]}